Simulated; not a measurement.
{"series": "Core levels after adsorption of compounds of Zr on Si(100)-(2×1), with one OH and one H on each dimer, and every OH on the same side of the row", "what_changes": "the ligands", "about": "These values are gathered from the members' own records, and the series may have further members that aren't given here. A pair of members is compared in the methods that have both. The methods disagree on it if two put it in opposite orders, each by more than any stated margin, and it's otherwise too close to tell if one is within that margin. Signs are counted likewise. A percentage is null where the mean size is within the margin. Agreement between methods doesn't show that they're right.", "quantities": [{"quantity": "Zr 3d5/2 binding energy from the clean face's vacuum level, in eV", "methods_and_checks": ["Plane-wave PAW DFT in VASP 6.6.1, as the difference of total energies with and without a core hole, corrected on a surface for the hole's periodic images. Each functional takes the same structure, which r²SCAN+rVV10 in our DFT code relaxed, mostly from a learned potential's proposal. Each element's binding energies are tied to one measured line, so the functionals' agreement on their size shows little, and it's their changes between members that test them. The runs have a frozen core, and on our test molecules r²SCAN's 2p shifts of Al, Si, P and S were on average 6 to 7% larger than all-electron PySCF's, by up to 0.6 eV, and some metals' were off by as large a share or more. A small shift whose initial- and final-state parts nearly cancel can be off by a larger one. A member with unlike atoms of an element gives the sort that its note names. Unless the quantity names an element, that atom can be of another element from one member to the next, as the one that binds comes first. Outside metals each face has its own zero, its vacuum level, so a change of binding energy between faces includes that of their potentials, and spectra wouldn't show it as it stands. Members can differ in their site and coverage, and their own records have the known errors."], "members": [{"member": "ZrCl4", "note": "3d5/2 of Zr in ZrCl4, bonded to 4 Cl, and to 2 O of the surface; its own record has a doubt; its sort is unchecked against measurements. Its energy was slow to settle, probably as electrons drifted into a level that the hole pulls down, so every functional's value may include some or all of that transfer.", "r²SCAN": 186.66, "HSE06": 186.72, "PBEsol": 186.24}, {"member": "Zr(NMe2)4", "note": "3d5/2 of Zr in Zr(NMe2)4, bonded to 4 N, and to O of the surface; its own record has a doubt; its sort is unchecked against measurements. Its energy was slow to settle, probably as electrons drifted into a level that the hole pulls down, so every functional's value may include some or all of that transfer.", "HSE06": 185.33, "PBEsol": 184.98}]}, {"quantity": "shift of the named atom's line from the free molecule's, in eV", "methods_and_checks": ["Plane-wave PAW DFT in VASP 6.6.1, as the difference of total energies with and without a core hole, corrected on a surface for the hole's periodic images. Each functional takes the same structure, which r²SCAN+rVV10 in our DFT code relaxed, mostly from a learned potential's proposal. Each element's binding energies are tied to one measured line, so the functionals' agreement on their size shows little, and it's their changes between members that test them. The runs have a frozen core, and on our test molecules r²SCAN's 2p shifts of Al, Si, P and S were on average 6 to 7% larger than all-electron PySCF's, by up to 0.6 eV, and some metals' were off by as large a share or more. A small shift whose initial- and final-state parts nearly cancel can be off by a larger one. A member with unlike atoms of an element gives the sort that its note names. Unless the quantity names an element, that atom can be of another element from one member to the next, as the one that binds comes first. Outside metals each face has its own zero, its vacuum level, so a change of binding energy between faces includes that of their potentials, and spectra wouldn't show it as it stands. Members can differ in their site and coverage, and their own records have the known errors."], "members": [{"member": "ZrCl4", "note": "3d5/2 of Zr in ZrCl4, bonded to 4 Cl, and to 2 O of the surface; counted from free ZrCl4's Zr bonded to 4 Cl; its own record has a doubt; its sort is unchecked against measurements. Its energy was slow to settle, probably as electrons drifted into a level that the hole pulls down, so every functional's value may include some or all of that transfer.", "r²SCAN": -2.69, "HSE06": -2.63, "PBEsol": -2.71}, {"member": "Zr(NMe2)4", "note": "3d5/2 of Zr in Zr(NMe2)4, bonded to 4 N, and to O of the surface; counted from free Zr(NMe2)4's Zr bonded to 4 N; its own record has a doubt; its sort is unchecked against measurements. Its energy was slow to settle, probably as electrons drifted into a level that the hole pulls down, so every functional's value may include some or all of that transfer.", "HSE06": 0.11, "PBEsol": 0.05}]}]}